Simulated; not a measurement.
{"formula": "MgCoSn2V3(PO4)6", "space_group": "P1", "property": "refractive index and optical absorption", "method": {"name": "r²SCAN+U by independent particles, moved to HSE06's gap, without excitons, local fields, phonons or spin–orbit coupling", "program": "dft", "known_error": "We have no test on magnets, and in our tests on 54 other crystals with direct gaps over 1.2 eV, it missed the refractive index measured below the gap by 3% on average."}, "notes": ["HSE06 can hold up moments and open a false gap in a compound that is really a metal, as many with one d electron or a mixed valence are.", "The onsets share the error of HSE06's gap. In our tests on 44 magnetic insulators of 3d metals, HSE06 missed the measured gap, mostly an edge of absorption, by 0.7 eV on average, and was usually too wide.", "Coordinates of k are in the reciprocal axes of the conventional cell.", "The remaining notes are on the crystal's structure and ground state.", "In our tests on oxides, the gap in r²SCAN with a U missed measured ones by 0.5 eV on average, and was about as often too wide as too narrow.", "r²SCAN+U can choose the wrong magnetic order, or give one to a crystal that really has none."], "caution": "Some of these results are doubtful; see the notes after them.", "structure": {"cell": {"a": 8.307, "b": 8.321, "c": 9.072, "alpha": 63.18, "beta": 64.81, "gamma": 60.46}, "sites": [["Mg", "1a", 0.0073, 0.0119, -0.0039], ["Co", "1a", 0.7571, 0.097, 0.6848], ["Sn", "1a", 0.4598, 0.7652, 0.6461], ["Sn", "1a", 0.8967, 0.2412, 0.2878], ["V", "1a", 0.0771, 0.4126, 0.7454], ["V", "1a", 0.2807, 0.5939, 0.1485], ["V", "1a", 0.5779, 0.8954, 0.2462], ["P", "1a", 0.1819, 0.2082, 0.4639], ["P", "1a", 0.3805, 0.0019, 0.9481], ["P", "1a", 0.4531, 0.5075, 0.4597], ["P", "1a", 0.6631, 0.2954, 0.9513], ["P", "1a", 0.8958, 0.7995, 0.4317], ["P", "1a", 0.9578, 0.7102, 0.9634], ["O", "1a", 0.0219, 0.8003, 0.2474], ["O", "1a", 0.1506, 0.616, 0.0142], ["O", "1a", 0.1938, 0.2154, 0.6226], ["O", "1a", 0.2057, 0.1923, 0.9183], ["O", "1a", 0.2313, 0.3622, 0.3002], ["O", "1a", 0.295, 0.5039, 0.6214], ["O", "1a", 0.2958, 0.8509, 0.9845], ["O", "1a", 0.3278, 0.0072, 0.4391], ["O", "1a", 0.3847, 0.5804, 0.2986], ["O", "1a", 0.4127, 0.9713, 0.1144], ["O", "1a", 0.5205, 0.4712, 0.0157], ["O", "1a", 0.5333, 0.6541, 0.4344], ["O", "1a", 0.5566, 0.9811, 0.7988], ["O", "1a", 0.6086, 0.2991, 0.8104], ["O", "1a", 0.6204, 0.3082, 0.4665], ["O", "1a", 0.6876, 0.1032, 0.1026], ["O", "1a", 0.6867, 0.861, 0.4284], ["O", "1a", 0.7963, 0.7109, 0.1293], ["O", "1a", 0.8669, 0.2966, 0.8901], ["O", "1a", 0.9018, 0.9557, 0.4753], ["O", "1a", 0.9456, 0.603, 0.5641], ["O", "1a", 0.9481, 0.9184, 0.8499], ["O", "1a", 0.9594, 0.5948, 0.874], ["O", "1a", 0.9765, 0.2248, 0.4896]], "relaxed_in": "r²SCAN+U (U = 2.3 eV on Co and 1 eV on V)", "starting_structure": "a calculated one from the Materials Project"}, "values": {"refractive_index_at_long_wavelengths": 1.87, "electronic_permittivity": 3.51, "refractive_index_at_589_nm": 1.85, "refractive_index_at_589_nm_by_polarisation": {"nearly perpendicular to the ab plane": 1.67, "at 14° from b": 1.83, "at 41° from a": 2.02}, "birefringence_at_long_wavelengths": 0.148, "birefringence_at_589_nm": 0.354, "abbe_number": null, "onset_of_direct_absorption_at_1_per_μm_eV": 1.75, "onset_above_band_gap_eV": 0.01, "onset_of_direct_absorption_at_10_per_μm_eV": 1.78, "direct_absorption_at_589_nm_per_μm": 1.3, "efficiency_of_an_ideal_solar_cell_0.5_μm_thick_by_direct_absorption_percent": 16.0}, "ground_state": {"method": "r²SCAN+U", "program": "dft", "energy_above_hull_meV_per_atom": 55, "magnetic_order": "ferromagnetic", "kind_of_order_is_decided_in_this_method": false}, "notes_on_the_results": {"notes": ["Every transition is moved up by 1.24 eV, which makes the least direct gap 1.75 eV, as in HSE06. That is also its band gap, to within 0.02 eV.", "The transition across r²SCAN+U's least direct gap, at a point near k = (0.43, 0, 0.39), is forbidden or nearly so: its Kane energy 2|p|²/m is under 0.01 eV. No transition at that point up to 3.0 eV higher has a mean Kane energy of 1 eV. But absorption is strong just above that gap, so the transition across the least direct gap doesn't describe the edge.", "The polarisations' onsets lie close together: their spread, from where one reaches 1 per μm to where all do, is 0.07 eV.", "Up to 9 eV, the mean ε₂, smoothed by 0.1 eV, has 5 peaks, of which the lowest in energy and the most prominent are 1.6 at 1.8 eV, 0.83 at 4.3 eV, 1.2 at 5.3 eV and 2.9 at 6.8 eV.", "Light of 589 nm lies above the direct gap, so the index there is the real part of a complex one, which we haven't tested and which can change fast with the wavelength. The mean index rises by 0.2555 from 656 to 486 nm, for an Abbe number of 3.3, which doesn't count, since the crystal absorbs at or near those wavelengths.", "Sunlight (AM1.5G) offers 21.4 mA/cm² above the band gap of 1.74 eV, of which a film 500 nm thick on a mirror, with no reflection at its front, absorbs 12.2. With only the radiative loss of a perfect absorber with that gap, a film's efficiency would be 16.0%. That is as uncertain as the absorption near the edge.", "The shift exceeds the gap that it corrects, so the strength of the absorption near the edge is uncertain. Where that absorption is strong, the index is uncertain too, even at long wavelengths. In a magnet one shift for all transitions is crude, and those within an ion's own shell, which colour many such crystals, are missing.", "The remaining notes are on the crystal's structure and ground state.", "Started from a learned potential's guess instead, DFT relaxes the crystal into another form, with space group P1 and 12.85 Å³ per atom, which is 4 meV per atom lower.", "The magnetic order is undecided, since the lowest states are too close to rank with confidence."]}, "run_times": {"this_property": ["HSE06 single point with band energies (37 atoms, 3×3×3 k-mesh, bands at 9 k-points, spin-polarised): 4.5 min on 32 vCPUs (Intel Xeon).", "r²SCAN+U single point with independent-particle optics (37 atoms, 96 k-points, 262 bands, k·p interpolation between the k-points, spin-polarised): 8.6 min on 16 vCPUs (Intel Xeon).", "r²SCAN+U single point with independent-particle optics (37 atoms, 96 k-points, 1 k-point for the optics, 67 empty bands, spin-polarised): 9.5 min on 16 vCPUs (AMD EPYC).", "Together these used 7.2 vCPU-hours."]}}